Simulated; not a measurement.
{"material": "amorphous LaAlO₃", "defect": "Te in place of Al", "method": "These results are calculated by density functional theory, in the hybrid HSE06 unless a key names another functional. The film is modelled by 6 periodic cells, with no surface, which were chosen from 8 for a low energy and a wide gap. First the learned potential PET-MAD-S 1.6 quenched them from the melt at about 60 K/ps, with springs to keep hot anions from pairing. r²SCAN then aged each by keeping whichever of over 100 local disturbances lowered it, and r²SCAN+rVV10 relaxed it to zero stress. Plain r²SCAN then relaxed its atoms once more. Each site is a random Al atom of a cell. The film only relaxes about the defect, and isn't melted or annealed with it, so an impurity that was there during growth may be bonded otherwise. Our plane-wave PAW DFT code relaxed each charge at fixed volume and spin, first in r²SCAN (500 eV) from distorted starts and from the neighbouring charges' structures, and then in HSE06 (450 eV) from the best of those, at the k-point (¼, ¼, ¼), with Γ too for the band edges. Spin–orbit coupling and zero-point motion are left out. Charged cells have Kumagai and Oba's correction, and vertical levels that of Gake et al., both in our own code, with the film's dielectric constants from perturbation theory in r²SCAN, at Γ in one to three of its cells.", "known_error": "In our tests, mostly on vacancies, H and main-group guests in oxides and nitrides, a site's thermodynamic level in HSE06 moved by 0.05 eV in VASP at the same structures (root mean square), by 0.2 in a cell four times as large, and by 0.2 with 60% more starts, which moved a mean of six sites by 0.1. Most hardly moved, and a few by 1 eV or more. Those starts moved HSE06's vertical levels by 0.4 eV, and formation energies in both HSE06 and r²SCAN by 0.2, apart from two sites in Si₃N₄. Where we compared them, HSE06's gaps of such cells lay from about 1.5 eV under measured ones (SiO₂ and AlN) to about 1 over (Nb₂O₅), so whether a level near an edge is in a real film's gap isn't settled.", "check_against_measurements": "In HSE06, eleven vertical levels in amorphous oxides were 0.9 eV from measured absorption, photoemission and detrapping energies (root mean square), which misses our bar of 0.6, though an absorption also has the attraction that these leave out. The error in a change was 1.2 eV, against 2.1 for predicting none. HSE06's thermodynamic levels in two silicate glasses failed against redox potentials in melts: under 80% of pairs were in order, and changes were worse than predicting none. A melt compensates each charge and these cells don't, and the errors follow the defect's charge, by about 1 eV for each unit.", "definitions": "A level is the Fermi level at which two relaxed charges are equal in energy, whatever barrier lies between them. A vertical level keeps the atoms of its first charge, and has no attraction between electron and hole. Each method's edges are its own highest filled and lowest empty levels of the same cell with nothing added. They can be tail states, and they and the film's own traps can lie on the miscoordinated atoms that a fast quench leaves. U is the level at which a charge gains an electron less that at which it loses one. It is given only at sites where every carrier is on or beside the defect, and the spin on the Te changes in both steps with no bond between anions made or broken, so its mean needn't be the difference of the mean levels. A carrier counts as spread if under about half of it lies in a sphere of 15 atoms' volume. So small a cell can't hold a shallow, hydrogen-like state. A state with no unpaired electron is spin-restricted. Each method has its own state of each charge, which is the lowest that it found, except that one with a spread carrier has to be 0.7 eV lower to count, and one with a carrier trapped elsewhere 0.5 eV. Charges that weren't tried can be lower, as the film itself can trap further carriers. A bond is any contact within 0.45 Å of the covalent radii's sum that no third atom bridges at over 80°. Formation energies have the Fermi level at the method's own valence edge, and exchange atoms with trigonal Te and fcc Al. They leave out what the glass itself gained, where undoing the defect shows a gain. If the Te held all the change, its formal valence would be the charge plus 3. An atom's spin or share is that in its Voronoi cell.", "charges_tried": ["+3", "+2", "+1", "0"], "site": "2 of 6", "place_angstrom": [2.15, 7.43, 3.64], "bonds_of_the_Al_that_was_there_in_r2scan": "O at 1.73, O at 1.76, O at 1.77, O at 1.78 Å", "the_host_cells_atoms_by_number_of_bonds_in_r2scan": {"Al": {"4": 21}, "La": {"6": 4, "7": 9, "8": 5, "9": 3}, "O": {"3": 17, "4": 43, "5": 3}}, "structure_before_relaxing_made_from_the_r2scan_host": {"lattice_angstrom": [[11.411, -0.065, 0.473], [-0.072, 11.292, -0.058], [0.481, -0.054, 11.593]], "positions_angstrom": {"Al1": [11.92, 5.52, 1.99], "Al2": [7.65, 8.76, 8.84], "Al3": [3.62, 9.73, 10.02], "Al4": [2.26, 4.85, 5.57], "Al5": [9.8, 1.09, 1.59], "Al6": [4.79, 3.87, 7.69], "Al7": [1.24, 0.4, 2.74], "Al8": [10.94, 6.61, 10.83], "Al9": [7.54, 11.59, 9.66], "Al10": [1.24, 2.41, 1.08], "Al11": [5.51, 10.56, 7.52], "Al12": [8.91, 5.59, 6.35], "Al13": [5.72, 2.47, 2.83], "Al14": [5.04, 7.95, 3.65], "Al15": [11.21, 4.38, 7.81], "Al16": [11.03, 9.11, 3.89], "Al17": [5.98, 10.92, 4.45], "Al18": [9.51, 6.64, 3.52], "Al19": [9.07, 0.08, 4.43], "Al20": [2.03, 7.95, 8.75], "La21": [8.03, 2.12, 7.08], "La22": [11.22, 7.58, 7.05], "La23": [10.89, 3.4, 4.6], "La24": [10.33, 2.48, 10.2], "La25": [11.61, 0.79, 6.89], "La26": [2.59, 9.81, 5.88], "La27": [4.68, 11.22, 0.88], "La28": [6.4, 4.93, 4.74], "La29": [2.49, 4.85, 9.91], "La30": [4.94, 7.1, 7.62], "La31": [2.52, 1.21, 9.29], "La32": [8.25, 9.52, 1.08], "La33": [7.91, 5.55, 9.33], "La34": [8.18, 4.66, 1.39], "La35": [7.71, 8.44, 5.52], "La36": [4.89, 7.22, 0.02], "La37": [5.85, 3.12, 10.69], "La38": [0.9, 8.65, 0.45], "La39": [3.65, 1.87, 5.25], "La40": [10.57, 10.08, 9.61], "La41": [3.56, 4.71, 2.23], "O42": [9.11, 0.75, 8.87], "O43": [8.82, 0.12, 2.7], "O44": [9.65, 6.81, 5.29], "O45": [10.56, 2.89, 7.22], "O46": [4.68, 3.48, 3.88], "O47": [9.83, 9.89, 4.88], "O48": [9.22, 5.48, -0.69], "O49": [0.68, 5.33, 6.11], "O50": [7.92, 3.22, 9.22], "O51": [4.08, 0.08, 10.56], "O52": [10.43, 5.29, 2.9], "O53": [11.34, 1.49, 2.53], "O54": [7.36, 6.26, 6.75], "O55": [5.52, 7.23, 5.2], "O56": [8.68, 4.12, 5.49], "O57": [3.75, 9.01, 11.64], "O58": [9.81, 11.26, 0.18], "O59": [1.78, 3.25, 4.93], "O60": [10.53, 8.25, 11.41], "O61": [6.6, 7.56, 9.55], "O62": [9.93, 1.41, 5.13], "O63": [9.84, 5.5, 7.81], "O64": [6.07, 9.25, 0.84], "O65": [1.69, 0.32, 4.42], "O66": [11.75, 6.11, 0.35], "O67": [5.41, 0.83, 3.42], "O68": [0.8, 8.3, 4.4], "O69": [10.1, 8.11, 2.78], "O70": [1.58, 6.9, 2.04], "O71": [3.97, 3.02, 9.0], "O72": [4.21, 9.69, 8.34], "O73": [3.37, 7.13, 9.54], "O74": [4.88, 10.88, 5.86], "O75": [2.4, 1.2, 1.7], "O76": [0.5, 7.11, 8.93], "O77": [2.4, 7.83, 7.04], "O78": [4.92, 2.62, 1.3], "O79": [9.18, 8.35, 8.1], "O80": [8.06, 9.93, 10.06], "O81": [2.54, 0.83, 6.97], "O82": [7.84, 6.34, 3.25], "O83": [6.92, 0.94, 11.19], "O84": [3.41, 8.65, 3.8], "O85": [6.45, 0.52, 8.38], "O86": [5.79, 3.03, 6.52], "O87": [11.96, 4.01, 9.31], "O88": [1.6, 2.62, 10.98], "O89": [6.64, 9.19, 7.42], "O90": [9.86, 2.6, 12.53], "O91": [7.56, -0.02, 5.32], "O92": [5.54, 5.1, 8.67], "O93": [6.94, 5.09, 11.51], "O94": [2.67, 5.9, 4.26], "O95": [6.22, 9.33, 3.75], "O96": [4.9, 6.7, 2.41], "O97": [0.39, 9.89, 7.0], "O98": [1.85, 9.47, 9.71], "O99": [3.58, 5.05, -0.03], "O100": [11.72, 0.84, 9.28], "O101": [1.25, 4.02, 1.84], "O102": [11.96, 10.05, 2.72], "O103": [3.56, 4.73, 6.75], "O104": [7.18, 3.36, 3.02], "Te105": [2.15, 7.43, 3.64]}}, "gap_in_hse06_ev": 5.29, "gap_in_r2scan_ev": 4.23, "levels": [{"charges": "+3/+2", "above_valence_edge_in_hse06_ev": 2.71, "below_conduction_edge_in_hse06_ev": 2.58, "above_valence_edge_in_r2scan_ev": 1.77}, {"charges": "+2/+1", "above_valence_edge_in_hse06_ev": 1.26, "below_conduction_edge_in_hse06_ev": 4.04, "above_valence_edge_in_r2scan_ev": 0.57}, {"charges": "+1/0", "above_valence_edge_in_hse06_ev": 3.31, "below_conduction_edge_in_hse06_ev": 1.99, "above_valence_edge_in_r2scan_ev": 2.46}, {"charges": "+3/+1", "above_valence_edge_in_hse06_ev": 1.99, "below_conduction_edge_in_hse06_ev": 3.31, "above_valence_edge_in_r2scan_ev": 1.17}], "vertical_levels": [{"from_charge": "+3", "to_charge": "+2", "above_valence_edge_in_hse06_ev": 4.57, "below_conduction_edge_in_hse06_ev": 0.72}, {"from_charge": "+2", "to_charge": "+3", "above_valence_edge_in_hse06_ev": 0.54, "below_conduction_edge_in_hse06_ev": 4.75}, {"from_charge": "+2", "to_charge": "+1", "above_valence_edge_in_hse06_ev": 3.26, "below_conduction_edge_in_hse06_ev": 2.04}, {"from_charge": "+1", "to_charge": "+2", "above_valence_edge_in_hse06_ev": -0.34, "below_conduction_edge_in_hse06_ev": 5.64, "notes_on_hse06": ["Here it lies within the valence band."]}, {"from_charge": "+1", "to_charge": "0", "above_valence_edge_in_hse06_ev": 4.94, "below_conduction_edge_in_hse06_ev": 0.36}, {"from_charge": "0", "to_charge": "+1", "above_valence_edge_in_hse06_ev": 1.2, "below_conduction_edge_in_hse06_ev": 4.09}], "u_by_charge_in_hse06_ev": {"+2": -1.46, "+1": 2.05}, "states_in_hse06": [{"charge": "+3", "unpaired_electrons": 0, "lowest_of_the_charges_tried_at_fermi_levels": "below 1.99 eV", "formation_energy_in_r2scan_ev": 2.67, "correction_included_in_hse06_ev": 1.37, "bonds_of_the_added_Te": "O at 1.84, O at 1.85, O at 1.89, O at 1.99, O at 2.06, O at 2.06 Å", "unpaired_electrons_tried_in_either_method": [0], "starts": {"HSE06": 1, "r²SCAN": 18}, "largest_force_ev_per_angstrom": 0.027, "relaxed_positions_of_atoms_that_moved_over_0.15_angstrom": {"Al3": [3.73, 9.89, 9.93], "Al8": [11.0, 6.81, 11.0], "Al12": [8.79, 5.7, 6.32], "Al13": [5.83, 2.34, 2.79], "Al14": [6.24, 7.73, 2.83], "Al16": [11.21, 9.13, 3.89], "Al17": [6.08, 10.78, 4.42], "Al18": [9.39, 6.74, 3.56], "Al20": [2.06, 7.86, 8.91], "La22": [11.37, 7.48, 7.09], "La24": [10.32, 2.31, 10.22], "La26": [2.65, 9.78, 6.13], "La27": [4.52, 11.32, 0.89], "La28": [6.36, 4.63, 4.85], "La29": [2.34, 4.77, 10.04], "La32": [8.55, 9.49, 1.1], "La35": [8.1, 8.74, 5.77], "La36": [4.88, 7.0, -0.15], "La38": [1.38, 8.7, 0.55], "La39": [3.54, 1.67, 5.05], "La41": [3.48, 4.37, 2.18], "O46": [4.72, 3.29, 3.84], "O47": [10.12, 10.04, 4.94], "O48": [9.13, 5.86, -0.49], "O49": [0.8, 5.28, 6.26], "O51": [3.95, 0.23, 10.58], "O52": [10.33, 5.41, 2.92], "O54": [7.19, 6.43, 6.45], "O55": [3.91, 8.13, 4.96], "O57": [4.22, 9.08, 11.38], "O58": [9.72, 11.42, 0.08], "O60": [10.78, 8.47, 11.54], "O64": [6.54, 8.24, 1.2], "O66": [11.8, 6.23, 0.47], "O67": [5.57, 0.65, 3.3], "O68": [1.16, 8.29, 4.27], "O69": [10.05, 8.21, 2.92], "O70": [1.84, 6.77, 2.03], "O71": [3.89, 3.14, 8.95], "O72": [4.19, 9.84, 8.24], "O73": [3.39, 6.96, 9.62], "O77": [2.4, 7.77, 7.23], "O82": [7.63, 6.58, 3.28], "O83": [6.82, 0.82, 11.2], "O84": [3.09, 9.04, 2.41], "O87": [11.79, 4.02, 9.41], "O91": [7.68, -0.13, 5.3], "O95": [6.48, 9.13, 3.9], "O96": [4.66, 6.77, 2.72], "O98": [2.0, 9.41, 9.8], "O99": [3.62, 4.89, 0.01], "O103": [3.8, 4.88, 6.59], "Te105": [2.93, 7.56, 3.5]}}, {"charge": "+2", "unpaired_electrons": 1, "carriers": "on or beside the defect", "formation_energy_in_r2scan_ev": 4.44, "correction_included_in_hse06_ev": 0.65, "bonds_of_the_added_Te": "O at 1.89, O at 1.92, O at 1.97, O at 2.02, O at 2.37 Å", "atoms_with_most_spin": [{"atom": "O84", "spin": 0.25, "from_the_added_atom_angstrom": 1.9, "bonds": "Te at 1.92, La at 2.88, La at 3.09 Å"}, {"atom": "Te105", "spin": 0.25}, {"atom": "O94", "spin": 0.16, "from_the_added_atom_angstrom": 2.0, "bonds": "Al at 1.77, Te at 2.02, La at 2.51 Å"}, {"atom": "O70", "spin": 0.12, "from_the_added_atom_angstrom": 2.4, "bonds": "Al at 1.78, Te at 2.37, La at 2.37, La at 3.12 Å"}], "unpaired_electrons_tried_in_either_method": [1], "starts": {"HSE06": 2, "r²SCAN": 19}, "largest_force_ev_per_angstrom": 0.02, "relaxed_positions_of_atoms_that_moved_over_0.15_angstrom": {"Al7": [1.24, 0.56, 2.76], "Al8": [10.94, 6.76, 10.9], "Al10": [0.95, 2.47, 1.02], "Al12": [8.73, 5.75, 6.23], "Al13": [5.85, 2.31, 2.8], "Al14": [6.31, 7.96, 2.77], "Al16": [11.29, 9.26, 3.96], "Al17": [6.08, 10.8, 4.51], "Al18": [9.47, 6.91, 3.44], "Al20": [2.01, 7.9, 8.9], "La23": [10.81, 3.53, 4.62], "La27": [4.79, 10.94, 0.99], "La28": [6.26, 4.67, 4.82], "La29": [2.34, 4.7, 9.94], "La32": [8.56, 9.55, 1.05], "La35": [8.11, 8.82, 5.84], "La36": [4.73, 6.83, -0.18], "La37": [5.86, 2.86, 10.69], "La38": [1.14, 8.63, 0.61], "La39": [3.6, 1.69, 5.2], "La41": [3.33, 4.04, 2.15], "O44": [9.58, 6.94, 5.22], "O46": [4.71, 3.22, 3.85], "O47": [10.03, 10.11, 4.87], "O48": [9.03, 5.87, -0.58], "O51": [4.02, 0.08, 10.78], "O52": [10.31, 5.48, 2.87], "O54": [7.13, 6.45, 6.41], "O55": [4.22, 7.73, 5.27], "O56": [8.55, 4.23, 5.44], "O57": [4.07, 8.88, 11.56], "O58": [9.72, 11.41, 0.09], "O60": [10.74, 8.42, 11.51], "O62": [9.9, 1.56, 5.09], "O63": [9.71, 5.55, 7.66], "O64": [6.33, 8.8, 1.24], "O67": [5.59, 0.64, 3.36], "O68": [0.99, 8.5, 4.55], "O69": [10.32, 8.29, 2.82], "O70": [1.83, 6.78, 1.91], "O73": [3.32, 6.94, 9.6], "O75": [2.3, 1.64, 1.86], "O76": [0.4, 7.21, 8.94], "O77": [2.35, 7.84, 7.21], "O78": [5.0, 2.4, 1.3], "O80": [8.09, 9.8, 10.15], "O82": [7.77, 6.87, 2.94], "O83": [6.94, 0.72, 11.26], "O84": [3.66, 9.27, 3.05], "O87": [11.73, 4.14, 9.35], "O88": [1.46, 2.57, 10.91], "O93": [6.88, 4.93, 11.49], "O94": [2.97, 5.55, 4.13], "O95": [6.56, 9.18, 4.01], "O96": [4.92, 6.78, 2.71], "O98": [1.95, 9.41, 9.86], "O99": [3.54, 4.77, -0.01], "O101": [0.95, 4.04, 1.83], "O102": [12.13, 10.18, 2.68], "Te105": [3.31, 7.47, 3.62]}}, {"charge": "+1", "unpaired_electrons": 0, "carriers": "on or beside the defect", "lowest_of_the_charges_tried_at_fermi_levels": "above 1.99 eV and below 3.31 eV", "formation_energy_in_r2scan_ev": 5.01, "correction_included_in_hse06_ev": 0.26, "bonds_of_the_added_Te": "O at 1.90, O at 1.94, O at 2.02, O at 2.05, La at 3.23 Å", "unpaired_electrons_tried_in_either_method": [0, 2], "starts": {"HSE06": 2, "r²SCAN": 33}, "largest_force_ev_per_angstrom": 0.03, "relaxed_positions_of_atoms_that_moved_over_0.15_angstrom": {"Al3": [3.68, 9.83, 10.14], "Al4": [2.45, 4.89, 5.55], "Al14": [6.57, 7.73, 2.66], "Al16": [11.13, 9.2, 3.99], "Al17": [5.78, 10.59, 4.26], "Al19": [8.89, 0.11, 4.39], "La25": [11.4, 0.65, 6.86], "La27": [4.49, 11.42, 1.01], "La28": [6.3, 4.79, 4.84], "La32": [8.61, 9.52, 1.14], "La35": [7.9, 8.68, 5.7], "La36": [4.89, 6.94, -0.18], "La38": [1.21, 8.46, 0.64], "La39": [3.48, 1.71, 5.0], "La41": [3.35, 4.47, 2.29], "O45": [10.78, 2.92, 6.98], "O47": [9.85, 10.05, 4.88], "O48": [9.18, 5.71, -0.68], "O49": [0.87, 5.4, 6.11], "O51": [3.87, 0.19, 10.74], "O54": [7.28, 6.32, 6.64], "O55": [5.15, 7.57, 5.23], "O57": [4.09, 9.02, 11.66], "O58": [9.74, 11.41, 0.1], "O59": [1.96, 3.45, 4.64], "O60": [10.77, 8.35, 11.52], "O62": [9.66, 1.47, 5.16], "O64": [6.86, 8.01, 0.98], "O65": [1.43, 0.49, 4.39], "O67": [5.54, 0.77, 3.33], "O68": [0.85, 8.65, 4.66], "O70": [1.77, 6.65, 1.99], "O72": [4.2, 9.87, 8.45], "O77": [2.53, 7.9, 7.16], "O81": [2.41, 0.85, 6.84], "O82": [7.76, 6.54, 3.27], "O84": [4.29, 9.66, 3.56], "O86": [5.88, 3.15, 6.57], "O91": [7.4, -0.2, 5.26], "O94": [3.4, 5.76, 4.34], "O95": [6.88, 9.22, 3.53], "O96": [4.94, 6.95, 2.58], "O97": [0.43, 9.86, 7.19], "O98": [1.96, 9.38, 9.9], "O99": [3.61, 4.9, 0.02], "O101": [1.1, 3.95, 1.79], "O103": [3.62, 4.82, 6.87], "O104": [7.15, 3.52, 2.98], "Te105": [3.78, 7.7, 3.93]}}, {"charge": "0", "unpaired_electrons": 1, "carriers": "on or beside the defect", "lowest_of_the_charges_tried_at_fermi_levels": "above 3.31 eV", "formation_energy_in_r2scan_ev": 7.47, "bonds_of_the_added_Te": "O at 1.94, O at 2.03, O at 2.16 Å", "atoms_with_most_spin": [{"atom": "Te105", "spin": 0.52}, {"atom": "O96", "spin": 0.15, "from_the_added_atom_angstrom": 2.5, "bonds": "Al at 1.77, La at 2.54, La at 2.68, La at 2.94 Å"}], "other_minima": [{"uncorrected_energy_over_this_in_hse06_ev": 0.22, "unpaired_electrons": 1}], "unpaired_electrons_tried_in_either_method": [1], "starts": {"HSE06": 3, "r²SCAN": 42}, "largest_force_ev_per_angstrom": 0.014, "relaxed_positions_of_atoms_that_moved_over_0.15_angstrom": {"Al3": [3.69, 9.81, 10.17], "Al5": [9.69, 1.18, 1.52], "Al7": [1.08, 0.43, 2.68], "Al14": [6.5, 7.58, 2.62], "Al17": [5.68, 10.6, 4.29], "Al19": [8.86, 0.08, 4.38], "La25": [11.37, 0.63, 6.89], "La27": [4.49, 11.42, 1.02], "La28": [6.26, 4.86, 4.76], "La31": [2.51, 1.16, 9.15], "La32": [8.57, 9.48, 1.15], "La35": [7.79, 8.6, 5.58], "La36": [4.9, 6.9, -0.16], "La38": [1.2, 8.44, 0.66], "La39": [3.4, 1.67, 4.94], "La41": [3.43, 4.58, 2.28], "O45": [10.72, 2.91, 7.0], "O48": [9.15, 5.71, -0.68], "O49": [0.83, 5.4, 6.14], "O51": [3.89, 0.19, 10.74], "O53": [11.25, 1.48, 2.41], "O54": [7.27, 6.31, 6.61], "O55": [5.22, 7.49, 5.15], "O57": [4.09, 9.01, 11.69], "O58": [9.7, 11.39, 0.09], "O59": [1.91, 3.43, 4.71], "O60": [10.75, 8.33, 11.53], "O62": [9.61, 1.43, 5.17], "O64": [6.84, 8.0, 0.97], "O65": [1.3, 0.54, 4.38], "O67": [5.53, 0.78, 3.32], "O68": [0.83, 8.66, 4.66], "O70": [1.74, 6.64, 1.96], "O72": [4.25, 9.83, 8.5], "O77": [2.53, 7.92, 7.18], "O81": [2.37, 0.86, 6.83], "O82": [7.84, 6.58, 3.28], "O84": [4.06, 9.86, 3.77], "O86": [5.89, 3.2, 6.55], "O91": [7.36, -0.28, 5.2], "O93": [6.96, 4.93, 11.4], "O94": [3.28, 5.8, 4.38], "O95": [6.66, 9.15, 3.46], "O96": [5.22, 6.37, 2.45], "O97": [0.39, 9.86, 7.2], "O98": [1.96, 9.39, 9.91], "O99": [3.61, 4.87, -0.03], "O103": [3.57, 4.84, 6.91], "Te105": [3.71, 7.74, 3.97]}}]}